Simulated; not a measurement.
{"formula": "Pb6O4(BO3)(NO3)", "space_group": "Pmmn", "property": "effective masses", "method": {"name": "r²SCAN+rVV10 without spin–orbit coupling or phonons, as the bare bands' conductivity masses, averaged over each edge's carriers at 300 K", "program": "The DFT code and BoltzTraP2 26.3.1", "known_error": "We have no test on bands as narrow as its holes', whose masses depend strongly on the functional, and whose real carriers often hop as small polarons, while in our tests the electrons' masses of 12 semiconductors were 8% off HSE06's."}, "notes": ["The layers lie in the ab plane.", "A carrier's mass is the harmonic mean over directions.", "The distance to the next band is the least at one k-point, among the states within 0.1 eV of the edge.", "Spin–orbit coupling on its heavy atoms can change the masses markedly.", "Coordinates of k are in the reciprocal axes of the conventional cell.", "The remaining notes are on the crystal's structure and ground state.", "The gap in r²SCAN+rVV10 is typically 20 to 30% too narrow, by our tests."], "structure": {"origin_choice": 2, "cell": {"a": 5.714, "b": 9.388, "c": 11.271}, "sites": [["Pb", "2a", 0.25, 0.25, 0.1324], ["Pb", "2b", 0.25, 0.75, 0.6445], ["Pb", "4e", 0.25, 0.0096, 0.38], ["Pb", "4e", 0.25, 0.0573, 0.8223], ["B", "2a", 0.25, 0.25, 0.5731], ["N", "2b", 0.25, 0.75, 0.0923], ["O", "2a", 0.25, 0.25, 0.4486], ["O", "2b", 0.25, 0.75, 0.205], ["O", "4e", 0.25, 0.1199, 0.6281], ["O", "4e", 0.25, 0.634, 0.0378], ["O", "8g", 0.0024, 0.1023, 0.2449]], "relaxed_in": "r²SCAN+rVV10", "starting_structure": "a measured one from the Crystallography Open Database"}, "values": {"electron_mass_mₑ": 1.7, "electron_masses_by_direction_mₑ": {"along b": 0.89, "along c": 2.5, "along a": 3.6}, "electron_mass_within_layers_mₑ": 1.4, "electron_density_of_states_mass_mₑ": 2.0, "effective_density_of_conduction_states_at_300_K_per_cm3": 7.3e+19, "conduction_bottom_at": "Γ", "distance_to_the_next_conduction_band_eV": 0.46, "hole_mass_mₑ": 3.3, "hole_masses_by_direction_mₑ": {"along b": 1.5, "along c": 7.3, "along a": 12}, "hole_mass_within_layers_mₑ": 2.6, "hole_density_of_states_mass_mₑ": 8.4, "effective_density_of_valence_states_at_300_K_per_cm3": 6.1e+20, "valence_top_at": "near k = (0.26, 0.41, 0.5)", "distance_to_the_next_valence_band_eV": 0.0}, "ground_state": {"method": "r²SCAN+rVV10", "program": "dft", "energy_above_hull_meV_per_atom": 0, "magnetic_order": "none"}, "run_times": {"this_property": ["r²SCAN+rVV10 single point with band energies, 6 runs (36 atoms, 16 k-points): from 11 s (bands at 24 k-points) to 1.7 min (bands at 320 k-points) on 16 vCPUs (AMD EPYC), summing to 6.0 min.", "r²SCAN+rVV10 single point with band energies (36 atoms, 16 k-points, bands at 2 k-points): 22 s on 4 vCPUs (AMD EPYC).", "BoltzTraP2, band interpolation and Boltzmann transport (36 atoms, 8 bands, 613 irreducible k-points): 11 s on 4 vCPUs (AMD EPYC).", "Together these used 98 vCPU-minutes."]}}